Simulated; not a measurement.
{"what": "the O 1s, Ti 2p and N 1s XPS lines at a defect", "defect": "O in place of N", "place": "4.3 Å inside the electrode from interface 1", "stack": "monoclinic ZrO₂(010) between TiN(001) electrodes with 5.5 more O per nm²", "series": ["XPS lines: O in place of N, in a stack of monoclinic ZrO₂(010) between TiN(001) electrodes with 5.5 more O per nm², by its depth"], "model": "The clean cell has 300 atoms and an area of 108 Å², with sides of 10.7 and 10.8 Å. It repeats the electrode and the oxide with no vacuum, so it's a shorted capacitor with two interfaces, whose outer planes of metal are 22.0 Å apart. The electrode is 5 atomic planes of rock-salt TiN(001). It's strained by +3.3% and −2.3% in the plane, to fit the oxide, which has r²SCAN's lattice. The oxide has 6 O atoms beyond its formula for each interface. From interface 1 to 2, its planes of 8 cations have 14, 16, 16, 16, 16, 16, 16 and 14 O atoms before, between and after them. The learned potential PET-MAD annealed its faces from 2200 K, with springs that kept the electrode whole and the layers from mixing. r²SCAN took the lowest of 3 such stacks, tried 14 local disturbances on it (none of the last round lowered it by over 0.06 eV), and relaxed its atoms and period. It is one model, and a real interface has many structures.", "method": "XPS binding energies by ΔSCF in VASP 6.6.1, with plane waves to 420 eV and PAW potentials, in the meta-GGA r²SCAN, the meta-GGA LAK and the GGA PBEsol, each self-consistent. A binding energy is the total energy with one core electron taken from one atom, less the ground state's, with the atoms held. The valence electrons relax about the hole. The hole is spherical and has no spin, and the other core electrons are frozen, so there are no multiplets, spin–orbit splittings, satellites or widths. The structures were relaxed beforehand in our DFT code's r²SCAN. The runs have the one k-point (¼, ¼, 0), 0.2 eV of Gaussian smearing and no spin. The electron goes to the Fermi level, so the cell stays neutral. The hole's periodic images are removed by this study's own model of a Gaussian charge between grounded plates, with the oxide's calculated optical permittivity. The metal's electrons screen the hole, partly on its own atom, whose gain is counted in the bands within about 1 eV of the Fermi level. Holes are made only in the metal and within about 5.5 Å of it, since in so small a cell a further one and its images can pull the oxide's conduction band down to the Fermi level. The defect has the lowest form that a search found near its site, from starts that were built by rule or proposed by learned potentials. It's named as it was built, and its bonds show what it became. Only a few of the added and near atoms have a hole. Most near ones were picked for a bond to an added atom or for the largest change of their potential in our DFT code, so they aren't typical. The Fermi level sets its charge. Its own images are removed by that model too, with the static permittivity and a charge that is fitted to the far atoms' levels. The PAW files are N, O, Ti_sv and Zr_sv. Where mixing didn't settle, a run went on by direct minimisation, and any error from FEXCP is that first try's.", "known_errors": "Against measurements, this study's HSE06 values (r²SCAN's at metals) were off on average by 0.32 eV (28.4%) in 55 shifts of atoms at interfaces or defects (with the right sign in 50 of the 51 of 0.3 eV or more), 0.33 eV (12.1%) in 16 shifts between layers (with the right sign in 16 of the 16 of 0.3 eV or more) and 0.42 eV (42% of a typical shift of 1 eV) in 38 lines counted from another element's or from a metal's Fermi level. Our marks are 25% with nine right signs in ten for each of the first two groups, and 0.5 eV for the third. By those, the first misses. Without GeO₂'s values, whose miss led us to change Ge's PAW file, the first group was 0.29 eV (26.6%) off, and the first misses. 49 more measured values have no calculated one. A measured peak's assignment to a bonding is itself often inferred, and some were measured on another shell, as Ga's and Ge's 3d. Of the shifts in the first two groups, O's 12 were 0.50 eV (32.1%) off. As a test of the frozen core, HSE06's shifts between gas molecules were set against all-electron ΔSCF in PySCF: O 1s was, on average over 15 shifts, 0.02 eV (1%) off; Ti 2p was, in one shift, 0.29 eV (7%) too large; N 1s was, on average over 5 shifts, 0.07 eV (2%) off. The oxide's binding energies include this model's interface dipole, and are probably too high: against 18 measurements, such stacks' barriers for electrons in our DFT code's HSE06 were 0.8 eV off on average (25%) with oxidised interfaces and 1.3 eV (42%) with stoichiometric ones, mostly too low. In r²SCAN, in two stacks on Ru, a 4 × 4 mesh of k-points lowered the metal's line by 0.12 to 0.13 eV, which can be most of a metal atom's shift, and six of the oxide's by up to 0.06 eV (6% of a shift of 1 eV). In four stacks, twice the area moved eight of the oxide's lines by −0.07 to +0.12 eV. It raised most those whose hole draws part of an electron into the oxide, as happens where the barrier is low. ", "conventions": "A shift is positive where the binding energy is higher, and counts from a layer's mean line in the clean stack: O 1s from that of the monoclinic ZrO₂(010) and Ti 2p and N 1s from that of the electrode. A mean line is that of the layer's regular inner atoms, with their mean initial state and the mean screening of up to three of them. In the oxide they are those 3 to 5.5 Å from the metal, which screens them more than it would a thick film, and so unevenly that this zero is uncertain by a few tenths of an eV. A shift's initial-state part is that of the core's Kohn–Sham level in the ground state, and its final-state part is the rest, which comes from how the hole is screened. Each binding energy is calculated as a difference from the same line in a gas, and put on an absolute scale by the measured O 1s at 539.9 eV in H₂O (as given in Huang, J. Chem. Theory Comput., 20, 7990, 2024), Ti 2p₃/₂ at 465.4 eV in TiCl₄ (as given in Kahk, Faraday Discuss., 236, 364, 2022) and N 1s at 405.56 eV in NH₃ (as given in Huang, J. Chem. Theory Comput., 20, 7990, 2024). A shift uses no measured value. Bader charges are our DFT code's, in r²SCAN, without the hole. Atoms keep their numbers in the clean stack. A depth counts from the plane that divides two layers, which an interface's own atoms can lie on either side of. Added atoms follow the last. A change is an atom's binding energy with the defect, less its own in the clean stack. Places in Å count from the defect's centre, with z across the layers.", "mean_lines_of_the_clean_stack": [{"line": "Ti 2p", "layer": "electrode", "inner_atoms": 12, "of_which_a_hole_counts_in_the_mean": 1, "shift_eV": "the zero", "Ti 2p₃/₂ binding energy from the Fermi level, eV": {"r²SCAN": 455.04, "LAK": 454.92, "PBEsol": 455.49}, "standard_deviation_of_their_initial_state_shifts_in_PBEsol_eV": 0.02}, {"line": "N 1s", "layer": "electrode", "inner_atoms": 12, "of_which_a_hole_counts_in_the_mean": 1, "shift_eV": "the zero", "N 1s binding energy from the Fermi level, eV": {"r²SCAN": 397.18, "LAK": 397.12, "PBEsol": 397.4}, "standard_deviation_of_their_initial_state_shifts_in_PBEsol_eV": 0.03}, {"line": "O 1s", "layer": "monoclinic ZrO₂(010)", "inner_atoms": 32, "of_which_a_hole_counts_in_the_mean": 3, "shift_eV": "the zero", "O 1s binding energy from the Fermi level, eV": {"r²SCAN": 530.52, "LAK": 530.48, "PBEsol": 530.59}, "standard_deviation_of_their_initial_state_shifts_in_PBEsol_eV": 0.24, "part of the line that is screening by the other layers, in the continuum model, eV": -0.26}], "the_same_atoms_in_the_clean_stack": [{"atom": "Ti38", "place": "2.2 Å into the electrode from the electrode's outer plane at interface 2", "bonds_angstrom": {"N5": 2.067, "N53": 2.079, "N27": 2.102, "N32": 2.124, "N33": 2.139, "N26": 2.166}, "bader_charge": 1.89, "Ti 2p shift, eV": {"r²SCAN": 0.19, "LAK": 0.21, "PBEsol": 0.14}, "parts_of_PBEsol's_shift_eV": {"initial_state": 0.12, "final_state": 0.02}, "Ti 2p₃/₂ binding energy from the Fermi level, eV": {"r²SCAN": 455.23, "LAK": 455.13, "PBEsol": 455.63}}, {"atom": "N54", "place": "4.3 Å into the electrode from the electrode's outer plane at interface 2", "bonds_angstrom": {"Ti70": 2.089, "Ti39": 2.105, "Ti65": 2.105, "Ti87": 2.119, "Ti66": 2.15, "Ti57": 2.155}, "bader_charge": -1.85, "N 1s shift, eV": {"r²SCAN": 0.0, "LAK": 0.0, "PBEsol": 0.0}, "parts_of_PBEsol's_shift_eV": {"initial_state": 0.0, "final_state": 0.0}, "N 1s binding energy from the Fermi level, eV": {"r²SCAN": 397.18, "LAK": 397.12, "PBEsol": 397.4}}], "with_the_defect": [{"place": "4.3 Å into the electrode from the electrode's outer plane at interface 1", "new_bonds_angstrom": {"Ti38–O301": 2.16, "Ti56–O301": 2.27, "Ti57–O301": 2.2, "Ti64–O301": 2.22, "Ti65–O301": 2.27, "Ti86–O301": 2.18}, "atoms_with_a_hole": [{"atom": "O301", "which": "added", "place": "4.3 Å into the electrode from the electrode's outer plane at interface 1", "bonds_angstrom": {"Ti38": 2.156, "Ti86": 2.183, "Ti57": 2.204, "Ti64": 2.224, "Ti65": 2.265, "Ti56": 2.267}, "bader_charge": -1.46, "O 1s shift, eV": {"r²SCAN": 0.8, "LAK": 0.85, "PBEsol": 0.75}, "parts_of_PBEsol's_shift_eV": {"initial_state": 1.51, "final_state": -0.76}, "O 1s binding energy from the Fermi level, eV": {"r²SCAN": 531.32, "LAK": 531.33, "PBEsol": 531.34}}, {"atom": "Ti38", "which": "bonded to the added O", "place": "2.2 Å into the electrode from the electrode's outer plane at interface 2", "bonds_angstrom": {"N5": 1.963, "N27": 2.08, "N32": 2.122, "N33": 2.126, "O301": 2.156, "N26": 2.158}, "bader_charge": 1.93, "Ti 2p shift, eV": {"r²SCAN": 0.3, "LAK": 0.32, "PBEsol": 0.24}, "parts_of_PBEsol's_shift_eV": {"initial_state": 0.32, "final_state": -0.08}, "Ti 2p₃/₂ binding energy from the Fermi level, eV": {"r²SCAN": 455.34, "LAK": 455.23, "PBEsol": 455.73}, "change_eV": {"r²SCAN": 0.11, "LAK": 0.11, "PBEsol": 0.09}, "parts_of_PBEsol's_change_eV": {"initial_state": 0.19, "final_state": -0.1}}, {"atom": "N54", "which": "2.9 Å from the defect's centre", "place": "4.3 Å into the electrode from the electrode's outer plane at interface 2", "bonds_angstrom": {"Ti39": 2.102, "Ti87": 2.117, "Ti65": 2.122, "Ti70": 2.134, "Ti57": 2.164, "Ti66": 2.199}, "bader_charge": -1.83, "N 1s shift, eV": {"r²SCAN": -0.05, "LAK": -0.05, "PBEsol": -0.05}, "parts_of_PBEsol's_shift_eV": {"initial_state": -0.05, "final_state": 0.0}, "N 1s binding energy from the Fermi level, eV": {"r²SCAN": 397.13, "LAK": 397.07, "PBEsol": 397.35}, "change_eV": {"r²SCAN": -0.05, "LAK": -0.05, "PBEsol": -0.04}, "parts_of_PBEsol's_change_eV": {"initial_state": -0.05, "final_state": 0.01}}], "near_atoms_angstrom": {"O301": [0.0, 0.0, 0.0], "Ti38": [-0.03, -0.01, -2.16], "Ti86": [-0.02, 0.03, 2.18], "Ti57": [-2.16, 0.46, -0.03], "Ti64": [2.17, -0.49, 0.01], "Ti65": [-0.32, -2.24, -0.01], "Ti56": [0.31, 2.24, -0.01], "N52": [2.37, 1.67, 0.02], "N54": [-2.37, -1.69, -0.01], "N32": [2.05, -0.44, -2.1], "N80": [2.06, -0.43, 2.12], "N75": [-2.06, 0.42, 2.14], "N81": [-0.3, -2.12, 2.11], "N27": [-2.06, 0.43, -2.15], "N74": [0.31, 2.12, 2.14], "N26": [0.32, 2.12, -2.13], "N33": [-0.32, -2.11, -2.16]}, "PBEsol's initial-state changes of the near atoms' lines, with no hole, eV": {"Ti38 2p": 0.19, "Ti86 2p": 0.15, "Ti57 2p": 0.02, "Ti64 2p": 0.02, "Ti65 2p": 0.0, "Ti56 2p": -0.02, "N52 1s": -0.05, "N54 1s": -0.05, "N32 1s": 0.05, "N80 1s": 0.06, "N75 1s": 0.05, "N81 1s": 0.05, "N27 1s": 0.07, "N74 1s": 0.04, "N26 1s": 0.06, "N33 1s": 0.06}}], "agreement_of_the_functionals_on_the_changes": {"margin": 0.1, "all methods": {"on_each_atom's_sign": {"agree": 0, "disagree": 0, "too_close_to_tell": 2}, "on_each_pair's_order": {"agree": 1, "disagree": 0}}, "LAK against r²SCAN": {"on_each_atom's_sign": {"agree": 1, "disagree": 0, "too_close_to_tell": 1}, "on_each_pair's_order": {"agree": 1, "disagree": 0}, "mean_difference": 0.0, "mean_absolute_difference_as_percent_of_the_mean_size": null, "mean_absolute_difference_in_changes_between_atoms_as_percent_of_their_mean_size": 0.0}, "PBEsol against r²SCAN": {"on_each_atom's_sign": {"agree": 0, "disagree": 0, "too_close_to_tell": 2}, "on_each_pair's_order": {"agree": 1, "disagree": 0}, "mean_difference": -0.005, "mean_absolute_difference_as_percent_of_the_mean_size": null, "mean_absolute_difference_in_changes_between_atoms_as_percent_of_their_mean_size": 18.8}}, "median minutes for one hole on 32 CPUs, with each functional starting from the last one's orbitals": {"PBEsol": 16.3, "r²SCAN": 9.9, "LAK": 10.3}, "run_times": ["single points of the ground state in VASP, in PBEsol, then r²SCAN, then LAK, 2 runs (300 atoms): 1,967 to 2,150 s each on 32 vCPUs (AMD EPYC).", "single points with a core hole in VASP, in PBEsol, then r²SCAN, then LAK, 9 runs (300 atoms): 1,305 to 2,869 s each on 32 vCPUs (AMD EPYC, Intel Xeon)."]}